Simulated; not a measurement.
{"formula": "Ti4NbRh5", "space_group": "P4/mmm", "property": "magnetic ground state among collinear orders", "method": {"name": "r²SCAN", "program": "dft", "known_error": "On metals with no moment on V to Ni or in an f shell in our tests, it told rightly whether a magnet has a net moment or is an antiferromagnet in 4 of 7, gave moments to 7 of 18 that have no magnetic order, and made weak magnets' moments several times too large. Its competing phases and elements may have used any of our builds. Put on one zero, their energies agreed within 0.13 meV per atom in nine of ten, but about one magnetic run in fifty ended in another state."}, "notes": ["The moments are spins alone, and a site's is that within a sphere whose radius is about 0.4 of its atom's shortest bond.", "A label such as Ti2 counts that element's sites, in the structure's order."], "caution": "Some of these results are doubtful; see the notes after them.", "values": {"magnetic_order": "antiferromagnetic", "kind_of_order_is_decided_in_this_method": true, "net_moment_μB_per_formula_unit": 0.0, "site_moments_μB": {"Ti2": [0.37, -0.37]}, "list_of_orders": [{"order": "the ground state's order (spins opposed in all of the Ti2–Ti2 pairs at 3.42 Å and none at 13.85 Å)", "energy_meV_per_magnetic_atom": -7.1}, {"order": "spins opposed in all of the Ti2–Ti2 pairs at 3.42 Å and all at 13.85 Å", "energy_meV_per_magnetic_atom": -6.7}, {"order": "parallel spins (0.3 μB on Ti)", "energy_meV_per_magnetic_atom": -2.5}, {"order": "parallel spins", "energy_meV_per_magnetic_atom": -1.5}, {"order": "no moments", "energy_meV_per_magnetic_atom": 0}]}, "structure": {"cell": {"a": 2.936, "c": 17.322}, "sites": [["Ti", "2g", 0, 0, 0.2045], ["Ti", "2g", 0, 0, 0.4009], ["Nb", "1a", 0, 0, 0], ["Rh", "1d", 0.5, 0.5, 0.5], ["Rh", "2h", 0.5, 0.5, 0.1145], ["Rh", "2h", 0.5, 0.5, 0.2981]], "relaxed_in": "r²SCAN", "starting_structure": "a calculated one from the Alexandria database"}, "ground_state": {"method": "r²SCAN", "program": "dft", "energy_above_hull_meV_per_atom": 37}, "notes_on_the_results": {"notes": ["By their coarse meshes of k-points, the list's energies can be several meV off.", "Spins are parallel out to 2.94 Å, and opposed in all of the Ti2–Ti2 pairs at 3.43 Å and in none at 4.15 Å. The spins form (001) layers 3.4 to 13.9 Å apart, two up and two down. Only some starts reach its moments, and DFT often gives such a metal moments that the real one lacks, so this one's may not be real.", "This is the lowest state found from 15 collinear starts. The list's distances and energies, per magnetic atom, are from rougher runs with fewer k-points, on the structure relaxed from parallel spins. With the two compared states relaxed and with the full k-points, this state lies 6.4 meV per magnetic atom below the state without moments. The atoms that count as magnetic here are half of the Ti."]}}